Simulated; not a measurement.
{"material": "amorphous Hf₅₇Ti₂₃Mg₂₀ oxide", "nominal_atomic_percent": {"Hf": 20.36, "Mg": 7.14, "O": 64.29, "Ti": 8.21}, "how_its_cells_were_made": "The learned potential PET-MAD-S 1.6 cooled 6 melts of about 98 atoms (starting temperature 4200 to 4500 K) at 93 to 98 K/ps, with its pressure corrected to DFT's, to 45% of their starting temperature, and then to 300 K in a few ps. VASP, in r²SCAN+rVV10 without spin, then relaxed each glass's atoms and volume at 0 K. Springs kept the hot anions from pairing. So fast a quench leaves more disorder than a real glass has, and the composition may really crystallise or unmix.", "cell": "Number 6 of 6. One cell's values scatter about the glass's.", "atoms_in_the_cell": {"Hf": 20, "Mg": 7, "O": 63, "Ti": 8}, "structure": {"method": "A learned potential's quench, last relaxed in r²SCAN+rVV10 by our DFT code.", "cubic_cell_side_angstrom": 10.539, "positions_angstrom": {"Hf": [[8.51, 6.16, 1.73], [6.4, 0.11, 6.85], [3.95, 2.74, 4.91], [2.2, 0.37, 1.17], [4.21, 8.07, 7.39], [1.83, 8.5, 9.73], [2.2, 3.37, 8.51], [1.04, 2.0, 3.86], [10.07, 9.73, 2.56], [1.95, 7.54, 2.44], [8.61, 0.94, 4.83], [7.45, 8.32, 9.39], [9.44, 2.86, 7.32], [7.24, 8.48, 3.77], [4.26, 10.37, 4.01], [6.97, 6.16, 6.8], [5.2, 2.8, 8.0], [5.17, 5.61, 2.53], [4.55, 0.01, 9.56], [3.14, 5.53, 5.68]], "Mg": [[2.04, 0.5, 7.18], [4.97, 8.32, 1.37], [2.98, 5.74, 10.23], [0.69, 4.23, 0.83], [7.15, 0.12, 1.39], [9.77, 8.58, 7.44], [6.36, 2.77, 2.57]], "O": [[8.45, 7.27, 0.14], [3.15, 9.67, 8.25], [2.59, 4.68, 1.49], [4.86, 9.63, 5.79], [1.22, 4.92, 9.5], [7.68, 2.39, 3.91], [8.12, 1.39, 6.8], [2.03, 7.08, 0.55], [9.8, 2.76, 5.29], [2.84, 9.77, 2.8], [0.95, 9.08, 1.23], [4.46, 4.67, 4.27], [3.5, 1.69, 8.4], [5.82, 9.14, 8.13], [5.7, 9.54, 2.87], [2.71, 2.04, 2.58], [9.48, 5.34, 4.37], [7.12, 4.74, 3.14], [7.46, 4.28, 6.18], [8.16, 10.39, 3.1], [6.17, 9.47, 0.1], [5.01, 3.76, 1.63], [10.42, 0.37, 4.36], [6.74, 3.8, 8.93], [9.0, 10.25, 0.69], [2.87, 7.67, 5.95], [9.47, 4.78, 7.91], [3.79, 3.71, 6.74], [0.25, 7.58, 8.86], [7.02, 5.0, 0.61], [4.9, 6.26, 6.63], [0.5, 0.96, 2.07], [1.89, 2.63, 10.48], [8.9, 7.94, 2.82], [7.29, 2.1, 0.97], [6.21, 6.63, 8.84], [1.87, 6.27, 4.21], [2.72, 1.1, 5.14], [4.05, 1.25, 0.51], [6.99, 7.05, 5.1], [6.06, 1.11, 8.67], [0.81, 2.2, 7.59], [3.45, 9.33, 0.28], [9.14, 2.17, 9.35], [5.07, 1.61, 3.64], [0.22, 6.06, 2.17], [2.01, 3.72, 4.69], [6.58, 7.1, 2.3], [8.76, 9.82, 8.64], [4.75, 6.31, 0.53], [0.79, 9.54, 6.62], [0.26, 3.46, 2.75], [4.11, 4.18, 9.39], [7.63, 9.76, 5.5], [0.7, 8.54, 3.8], [1.75, 5.05, 7.11], [0.04, 6.99, 6.37], [8.15, 7.53, 7.62], [3.12, 7.15, 8.76], [0.97, 10.53, 9.73], [3.92, 7.21, 2.8], [9.28, 4.35, 0.72], [5.43, 1.82, 6.22]], "Ti": [[0.56, 5.02, 3.66], [7.99, 3.36, 10.45], [1.12, 8.12, 5.53], [0.36, 5.89, 8.05], [9.71, 0.39, 9.77], [8.17, 4.08, 4.52], [3.35, 3.09, 1.18], [5.72, 5.26, 9.93]]}}, "density": {"method": "The volume that VASP's r²SCAN+rVV10 gave after the learned potential's quench.", "known_error": "It was 4% from the measured density (root mean square) in 45 oxide glasses and dense films.", "g_per_cm3": 7.28}, "thermal_conductivity": {"method": "Calculated by the harmonic theory of Allen and Feldman, in r²SCAN+rVV10 without spin, by our plane-wave PAW DFT code. That relaxed the cell's atoms again at its volume, to 0.003 eV/Å, and found its force constants by perturbation theory, at 500 eV and Γ. They were interpolated to 4×4×4 wavevectors, with the long-ranged forces of the Born charges. A mode's diffusivity sums its couplings to the others by the heat flux, and we gave that sum's delta function a Gaussian's standard deviation of 1.2 meV, which is four spacings of the lower half of the modes. The modes have Bose–Einstein statistics, and the structure is frozen at every temperature. Anharmonicity, the long free paths of sound waves, any electrons' heat and a film's interfaces are left out.", "known_error": "It usually reads low, and it failed its check on films. For about 55 bulk oxide glasses at room temperature, it gave a median 0.8 of the measured value, and 0.65 to 1.1 for eight in ten. About a quarter of those were measured as diffusivities, which we multiplied by our own heat capacities. For 19 oxide and nitride films the median was 0.8 too, but that range was 0.5 to 1.6, and it predicted the changes between one laboratory's films no better than assuming none. In–Zn and In–Ga–Zn oxides read 0.45 to 0.75, and no oxide of Hf or Zr could be checked. Other temperatures are nearly unchecked, and the cold values can be much lower still, as Si₃N₄'s was at 100 K.", "at_300_k_w_per_m_k": 0.847, "along_x_y_and_z_at_300_k_w_per_m_k": [0.866, 0.867, 0.808], "by_temperature_w_per_m_k": {"100 K": 0.394, "150 K": 0.56, "200 K": 0.687, "250 K": 0.78, "300 K": 0.847, "400 K": 0.932, "500 K": 0.98, "600 K": 1.01}}, "dielectric_response": {"method": "Perturbation theory in r²SCAN+rVV10 by our DFT code, on a shifted 2×2×2 mesh, with the ions' part from the harmonic modes at Γ. One soft mode can dominate that part in a cell.", "known_error": "These weren't themselves checked against measurements. In 356 oxide cells both constants were a median 2% above those of a method in VASP, whose static constant erred by about 25% against measured oxides. That one was 1.6 to 1.8 times too high for five of nine films with much La or Zr, and only 0.4 to 0.6 of the four highest measured constants, those of Nb₂O₅, SrTa₂O₆, LaLuO₃ and a bismuth borate.", "electronic_dielectric_constant": 4.26, "static_dielectric_constant": 17.7, "mean_born_charges_e": {"Hf": 4.94, "Mg": 2.21, "O": -2.37, "Ti": 4.37}}, "run_times": ["r²SCAN+rVV10 relaxation, perturbation theory with a field and Allen–Feldman sums in our DFT code (98 atoms): 646 s on 16 vCPUs (AMD EPYC)."]}